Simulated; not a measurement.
{"formula": "Zr3NiO", "space_group": "Cmcm", "property": "orbital make-up of the electronic states", "method": {"name": "r²SCAN, with Löwdin's projections of the states", "program": "our DFT code", "known_error": "In our tests on 61 crystals, our DFT code and VASP agreed within 0.05 eV on a centre and 1 point on a share nine times in ten, but another choice of orbitals often changes a share by 10 to 60% of itself, and typically moves a centre by 0.1 eV, or by 0.3 for an early metal's d and 0.7 for a metal's p."}, "notes": ["Our DFT code projects the states on free atoms' orbitals, made orthogonal by Löwdin's method, and our own script averages over energy, so counts and shares are approximate.", "A shell's centre is the mean energy of the middle 80% of its filled states, over all its element's atoms, and its marks are the means around their 10% and 90% points. Its count includes its share of the bonds, so a formally empty shell has one too.", "What a shell has below the lowest energy that is counted, as in the 2s bands of N, O and F, is left out, so its count can be short.", "Energies are from the Fermi level, and states are counted down to −12 eV. A shell may have gaps between its marks, so its centre is a mean and needn't be a level. Weight in a distant band can pull a mark far out, and the centre too.", "Densities of states are of both spins, and are converged to about 5%, except beside narrow peaks and in dips. Those at the Fermi level are averaged over about 0.1 eV, so beside a steep edge they take in its tail.", "The rest of the states lies in shells that aren't named, such as most elements' outer s, or in no orbital, as between the atoms. Most metals' empty p shells aren't projected on, so their neighbours' counts and shares take in part of that weight."], "values": {"filled_shells": {"Zr 4d": {"electrons_per_atom": 3.0, "centre_eV": -2.2, "lower_mark_eV": -6.0, "upper_mark_eV": -0.5}, "Ni 3d": {"electrons_per_atom": 8.8, "centre_eV": -2.54, "lower_mark_eV": -3.1, "upper_mark_eV": -1.3}, "O 2p": {"electrons_per_atom": 4.8, "centre_eV": -7.16, "lower_mark_eV": -7.6, "upper_mark_eV": -5.6}}, "states_at_the_fermi_level_per_eV_per_atom": 0.63, "mean_states_per_eV_per_atom_in_ranges_from_the_fermi_level": {"−1.5 to 0 eV": 0.71, "−0.3 to 0 eV": 0.52, "0 to 0.3 eV": 0.77, "0 to 1.5 eV": 0.7}, "shares_at_the_fermi_level_percent": {"Zr 4d": 72, "Ni 3d": 15, "O 2p": 1, "the rest": 12}, "states_at_the_fermi_level_per_eV_per_atom_of_its_element": {"Zr 4d": 0.75, "Ni 3d": 0.48, "O 2p": 0.042}}, "structure": {"cell": {"a": 3.334, "b": 10.944, "c": 8.79}, "sites": [["Zr", "4c", 0, 0.0658, 0.25], ["Zr", "8f", 0, 0.3649, 0.0595], ["Ni", "4c", 0, 0.7558, 0.25], ["O", "4a", 0, 0, 0]], "relaxed_in": "r²SCAN", "starting_structure": "a calculated one from the Materials Project"}, "ground_state": {"method": "r²SCAN", "program": "our DFT code", "energy_above_hull_meV_per_atom": 0, "magnetic_order": "none"}, "notes_on_the_results": {"notes": ["Within 1.5 eV of the Fermi level the density of states, per eV and atom and averaged over about 0.1 eV, is highest (1.01) at −1.35 eV. Within 1.5 eV of the Fermi level it is lowest (0.47) at −0.40 eV."]}, "run_times": {"this_property": ["Our DFT code, r²SCAN single point with density of states (10 atoms, 484 k-points, 3,528-point k-mesh for the density of states): 25 s on 16 vCPUs (AMD EPYC)."]}}